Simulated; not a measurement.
{"material": "amorphous SiO₂/largely crystalline HfO₂ with an oxide layer of 75% B and 25% Zr", "family": "dipole layers between amorphous silica and largely crystalline hafnia", "design": {"dopant": "B", "codopant": "Zr", "share": 25}, "added_cations_1e14_per_cm2": {"B": 5.44, "Zr": 1.81}, "method": "Learned potentials made this structure. NEP89 quenched the two films, and PET-MAD relaxed them, and then, with every mass set to 25 u, melted the middle of the stack at 5000 K, held it at 3200 K for 4.5 ps, cooled it to 1400 K in 9 ps and then to 100 K, and relaxed it. r²SCAN at 500 eV (PAW, Γ point, dipole correction) then relaxed it for up to 12 steps, towards 0.12 eV/Å. Atoms tagged 0 stayed where the potentials put them, and those tagged 2 moved as one body. The undoped stacks' and crystalline oxides' values were calculated beforehand in the DFT code, with the same PAW files. A threshold shift is the vacuum step of a blank, which is the same stack with a layer of HfO₂, less this stack's.", "check_against_measurements": "This method missed its check: for six elements, differences between mean shifts were 0.32 V off, where 0.25 was allowed and predicting no change gives 0.44. That supports a large change's direction, and not its size. The other quantities are unchecked. No measured shift was compared for B. No measured shift was compared for Zr.", "limits": "There is no silicon channel, gate metal or fixed charge, and the layer was put at the interface by hand. The potentials have no explicit long-range electrostatics. PET-MAD's energies favour large dipoles more than r²SCAN's do, so it probably exaggerates differences between layers. The slab's free faces can set its gap. The melt's height is fixed by an assumed volume for each oxide, which the added thickness mostly repeats.", "note": "This is one small glass. Its step scatters from glass to glass by 0.6 to 1.2 V, depending on the layer, so only the mean of many is a prediction. A state's shares are as the DFT code divides it among the atoms, and another division would give other shares.", "zero_of_the_shifts": "The blank only adds HfO₂ to HfO₂, which should shift nothing, yet its vacuum step lies 0.26 ± 0.05 V from that of the stack with no layer, for an unknown cause. So the zero of these shifts is unsure by about that much, and those from the blank were mostly more negative than the measured ones. This layer's mean shift is negative from the blank and positive from the stack with no layer, so the calculation doesn't show which way it moves a threshold.", "threshold_shift_of_all_cells_V": {"mean": -0.006, "standard_error": 0.083, "cells": 126, "mean_from_the_stack_with_no_layer": 0.252}, "r2SCAN": {"vacuum_step_hafnia_less_silica_eV": -2.131, "slab_gap_eV": 3.463, "highest_filled_state_shares": {"O": 0.95, "Si": 0.0, "Hf": 0.03, "Zr": 0.0, "B": 0.01}, "lowest_empty_state_shares": {"O": 0.46, "Si": 0.0, "Hf": 0.54, "Zr": 0.0, "B": 0.0}, "threshold_shift_V": 0.456, "largest_force_left_eV_per_angstrom": 0.079, "dopants": {"B": {"effective_coordination_number": 3.11, "oxygen_bond_angstrom": 1.387, "share_of_its_oxygens_on_Si": 0.11, "share_of_its_oxygens_on_Hf": 0.95}, "Zr": {"effective_coordination_number": 5.71, "oxygen_bond_angstrom": 2.102, "share_of_its_oxygens_on_Si": 0.18, "share_of_its_oxygens_on_Hf": 0.91}}, "Si_O_Si_bridges": 45, "oxygens_on_one_Si": 6, "O_O_bonds": 0}, "structure_from_the_learned_potentials": {"cell_angstrom": [10.5, 10.5, 29.0], "elements": "O O O Si O O O Si Si Si O O O O Si O O O O O O O O O O Si Si O O O Si Si O Si O O Si O O O Si Si Si O Si O O Si O O O O O O O O Si O Si O O Si Si O Si O Si Si O Si O O O Hf O O Hf O O Hf O O O Hf O O Hf Hf Hf O O Hf Hf O O O Hf Hf O O O O O O O Hf O Hf Hf Hf O O O O O O O Hf O O Hf O O Hf O Hf O O O Hf Hf O Hf O O O O O O O O Hf Hf O O O O Zr O O B B O O B B O O O O O B Zr B O", "tags": "100111011010110110000010100110101110001000001010011100100010110000110111221221111112122221112211212222122111121212221111221121111111212112222121111111111111111111111", "positions_angstrom": [[8.123, 10.022, 12.022], [8.244, 7.063, 5.21], [1.873, 1.411, 7.03], [2.136, 2.393, 14.703], [10.06, 4.647, 14.864], [2.432, 6.304, 10.214], [1.326, 9.439, 7.299], [6.665, 6.072, 10.761], [9.821, 2.637, 9.664], [7.905, 9.722, 8.506], [7.307, 2.123, 12.115], [9.821, 8.393, 6.489], [7.49, 7.368, 11.294], [1.484, 2.693, 13.254], [4.308, 3.884, 6.419], [1.259, 0.594, 11.529], [5.904, 3.04, 9.981], [9.495, 9.501, 8.836], [7.973, 9.884, 5.295], [5.726, 4.216, 5.696], [7.394, 2.097, 5.563], [3.8, 10.243, 7.524], [10.325, 10.201, 16.843], [7.485, 3.846, 7.612], [7.289, 5.829, 9.292], [7.238, 3.66, 5.999], [0.405, 1.994, 6.779], [9.712, 1.521, 12.738], [6.818, 4.746, 11.733], [1.698, 5.361, 7.766], [4.51, 1.378, 12.99], [2.68, 9.256, 8.146], [3.573, 4.046, 10.463], [2.505, 10.139, 11.268], [8.868, 1.449, 10.243], [7.784, 0.582, 7.625], [1.443, 4.853, 6.235], [3.001, 4.612, 5.724], [4.977, 2.816, 12.438], [8.394, 4.509, 5.221], [8.338, 4.94, 8.47], [3.43, 1.327, 7.419], [1.965, 6.646, 8.705], [0.536, 7.417, 8.762], [7.053, 8.948, 11.384], [4.382, 4.26, 8.023], [9.214, 4.13, 9.543], [0.031, 8.687, 7.891], [7.431, 8.528, 7.467], [2.562, 9.696, 9.721], [3.79, 0.486, 11.841], [5.804, 8.818, 12.403], [0.649, 3.451, 6.142], [0.347, 5.81, 5.432], [6.962, 9.545, 9.831], [4.195, 2.248, 6.332], [9.213, 5.822, 5.747], [9.158, 5.789, 7.374], [6.283, 3.219, 11.558], [9.852, 1.128, 5.899], [5.059, 6.299, 10.612], [0.637, 1.952, 12.107], [8.248, 0.815, 6.071], [3.086, 7.684, 8.086], [8.273, 8.459, 6.052], [10.147, 2.132, 8.174], [3.643, 5.571, 11.014], [4.435, 3.307, 9.334], [3.798, 1.894, 8.891], [8.483, 1.082, 11.789], [2.254, 8.818, 12.162], [3.549, 5.477, 12.617], [9.187, 1.074, 21.514], [5.263, 9.91, 22.214], [5.511, 5.105, 18.828], [3.989, 2.768, 23.412], [5.462, 6.231, 21.902], [8.322, 5.23, 18.505], [7.309, 8.889, 19.794], [3.545, 4.266, 19.274], [9.788, 8.262, 18.123], [7.123, 4.605, 16.224], [2.091, 8.165, 17.594], [2.883, 7.793, 23.158], [4.79, 7.825, 18.061], [1.095, 4.444, 21.719], [5.356, 2.697, 21.872], [7.817, 1.031, 23.05], [0.425, 6.44, 21.702], [1.458, 1.304, 15.633], [5.276, 2.767, 19.799], [6.279, 9.325, 18.185], [2.643, 4.446, 23.021], [3.444, 9.748, 23.607], [8.844, 3.828, 21.163], [7.284, 6.6, 20.913], [0.024, 2.642, 21.979], [3.319, 8.305, 19.344], [6.062, 8.179, 22.704], [6.911, 6.018, 23.399], [3.849, 4.351, 21.376], [6.377, 4.416, 21.495], [1.318, 9.108, 14.39], [8.777, 9.552, 23.012], [1.188, 8.388, 22.249], [8.432, 7.242, 19.283], [4.086, 5.146, 16.32], [9.314, 1.498, 17.841], [7.242, 3.967, 19.6], [8.038, 7.652, 22.573], [5.555, 0.46, 13.816], [9.185, 2.7, 23.531], [5.976, 2.666, 15.462], [1.512, 2.776, 23.584], [1.613, 6.202, 23.463], [1.167, 0.785, 22.043], [8.262, 2.568, 16.215], [1.772, 9.886, 16.17], [1.514, 9.37, 20.006], [2.222, 4.786, 17.712], [10.274, 9.881, 21.45], [3.916, 7.821, 21.5], [4.652, 9.804, 19.833], [3.941, 1.266, 19.251], [6.2, 0.088, 23.79], [3.426, 5.94, 14.508], [5.352, 0.712, 17.844], [2.712, 6.372, 19.637], [10.457, 6.116, 16.558], [1.16, 6.483, 18.144], [9.206, 4.41, 16.705], [3.324, 7.927, 13.997], [7.949, 4.344, 22.897], [7.914, 2.288, 18.935], [6.48, 0.969, 21.485], [10.472, 6.227, 19.711], [9.472, 7.994, 21.092], [6.71, 2.783, 23.38], [9.341, 6.077, 22.909], [3.866, 0.971, 21.536], [4.068, 6.059, 23.421], [5.11, 0.928, 15.869], [2.742, 1.167, 23.182], [10.324, 3.164, 17.682], [1.484, 6.178, 14.738], [0.064, 0.544, 19.368], [5.339, 6.927, 15.098], [5.211, 8.83, 14.338], [2.478, 3.794, 15.44], [7.242, 7.472, 17.587], [7.061, 3.23, 15.931], [3.135, 4.067, 16.73], [3.687, 9.963, 15.614], [0.486, 2.872, 10.774], [9.42, 9.416, 17.514], [2.211, 8.625, 13.514], [8.237, 10.117, 17.684], [3.766, 3.011, 17.48], [2.303, 0.251, 18.279], [6.194, 9.662, 15.94], [3.611, 1.771, 14.318], [0.372, 5.644, 15.259], [5.809, 6.161, 17.03], [1.278, 10.428, 19.167], [2.585, 2.628, 19.835]]}, "structure_after_r2SCAN": {"cell_angstrom": [10.5, 10.5, 29.0], "elements": "O O O Si O O O Si Si Si O O O O Si O O O O O O O O O O Si Si O O O Si Si O Si O O Si O O O Si Si Si O Si O O Si O O O O O O O O Si O Si O O Si Si O Si O Si Si O Si O O O Hf O O Hf O O Hf O O O Hf O O Hf Hf Hf O O Hf Hf O O O Hf Hf O O O O O O O Hf O Hf Hf Hf O O O O O O O Hf O O Hf O O Hf O Hf O O O Hf Hf O Hf O O O O O O O O Hf Hf O O O O Zr O O B B O O B B O O O O O B Zr B O", "tags": "100111011010110110000010100110101110001000001010011100100010110000110111221221111112122221112211212222122111121212221111221121111111212112222121111111111111111111111", "positions_angstrom": [[8.15, 10.065, 12.036], [8.244, 7.063, 5.21], [1.873, 1.411, 7.03], [2.178, 2.613, 14.612], [10.075, 4.903, 14.719], [2.432, 6.311, 10.211], [1.326, 9.439, 7.299], [6.685, 6.122, 10.731], [9.825, 2.65, 9.651], [7.905, 9.722, 8.506], [7.338, 2.172, 12.08], [9.821, 8.393, 6.489], [7.486, 7.422, 11.29], [1.49, 2.861, 13.178], [4.308, 3.884, 6.419], [1.266, 0.675, 11.536], [5.939, 3.072, 9.931], [9.495, 9.501, 8.836], [7.973, 9.884, 5.295], [5.726, 4.216, 5.696], [7.394, 2.097, 5.563], [3.8, 10.243, 7.524], [10.33, 10.468, 16.696], [7.485, 3.846, 7.612], [7.315, 5.879, 9.27], [7.238, 3.66, 5.999], [0.405, 1.994, 6.779], [9.738, 1.606, 12.741], [6.862, 4.797, 11.694], [1.698, 5.361, 7.766], [4.507, 1.496, 12.895], [2.68, 9.256, 8.146], [3.587, 4.061, 10.45], [2.494, 10.212, 11.232], [8.913, 1.445, 10.25], [7.784, 0.582, 7.625], [1.443, 4.853, 6.235], [3.001, 4.612, 5.724], [5.007, 2.912, 12.35], [8.394, 4.509, 5.221], [8.338, 4.94, 8.47], [3.43, 1.327, 7.419], [1.965, 6.646, 8.705], [0.536, 7.417, 8.762], [7.075, 9.006, 11.378], [4.382, 4.26, 8.023], [9.185, 4.126, 9.553], [0.031, 8.687, 7.891], [7.431, 8.528, 7.467], [2.528, 9.744, 9.7], [3.784, 0.568, 11.787], [5.797, 8.92, 12.357], [0.649, 3.451, 6.142], [0.347, 5.81, 5.432], [6.972, 9.593, 9.834], [4.195, 2.248, 6.332], [9.213, 5.822, 5.747], [9.158, 5.789, 7.374], [6.338, 3.273, 11.498], [9.852, 1.128, 5.899], [5.075, 6.322, 10.573], [0.648, 2.048, 12.077], [8.248, 0.815, 6.071], [3.086, 7.684, 8.086], [8.273, 8.459, 6.052], [10.147, 2.132, 8.174], [3.664, 5.594, 10.981], [4.445, 3.308, 9.325], [3.798, 1.894, 8.891], [8.519, 1.123, 11.798], [2.248, 8.889, 12.118], [3.581, 5.554, 12.587], [9.189, 1.376, 21.37], [5.266, 10.213, 22.07], [5.512, 5.397, 18.742], [3.992, 3.07, 23.268], [5.465, 6.533, 21.758], [8.295, 5.507, 18.339], [7.343, 9.179, 19.695], [3.544, 4.559, 19.155], [9.809, 8.532, 17.992], [7.125, 4.832, 16.073], [2.102, 8.424, 17.462], [2.885, 8.096, 23.014], [4.807, 8.098, 17.952], [1.097, 4.746, 21.575], [5.359, 3.0, 21.728], [7.819, 1.333, 22.906], [0.427, 6.742, 21.558], [1.511, 1.554, 15.583], [5.293, 3.049, 19.662], [6.302, 9.608, 18.086], [2.645, 4.749, 22.877], [3.446, 10.051, 23.463], [8.833, 4.113, 21.013], [7.298, 6.886, 20.778], [0.026, 2.944, 21.835], [3.332, 8.589, 19.212], [6.064, 8.482, 22.56], [6.914, 6.321, 23.255], [3.851, 4.653, 21.232], [6.379, 4.719, 21.351], [1.334, 9.28, 14.329], [8.779, 9.854, 22.868], [1.19, 8.691, 22.105], [8.45, 7.519, 19.156], [4.132, 5.377, 16.267], [9.343, 1.772, 17.635], [7.259, 4.228, 19.459], [8.04, 7.955, 22.429], [5.567, 0.606, 13.725], [9.188, 3.003, 23.387], [5.992, 2.883, 15.296], [1.514, 3.079, 23.44], [1.615, 6.505, 23.319], [1.169, 1.087, 21.899], [8.288, 2.806, 16.025], [1.795, 10.112, 16.069], [1.505, 9.637, 19.868], [2.221, 5.048, 17.579], [10.276, 10.183, 21.306], [3.918, 8.123, 21.356], [4.658, 10.089, 19.715], [3.944, 1.562, 19.111], [6.202, 0.39, 23.646], [3.466, 6.104, 14.44], [5.371, 0.986, 17.727], [2.69, 6.664, 19.516], [10.478, 6.364, 16.424], [1.156, 6.75, 18.014], [9.196, 4.677, 16.543], [3.355, 8.093, 13.967], [7.951, 4.647, 22.753], [7.941, 2.577, 18.738], [6.482, 1.272, 21.341], [10.448, 6.486, 19.573], [9.49, 8.289, 20.956], [6.712, 3.086, 23.236], [9.344, 6.379, 22.765], [3.868, 1.274, 21.392], [4.07, 6.361, 23.277], [5.134, 1.149, 15.759], [2.744, 1.47, 23.038], [10.336, 3.448, 17.508], [1.526, 6.399, 14.622], [0.071, 0.828, 19.222], [5.4, 7.115, 15.026], [5.231, 9.013, 14.287], [2.553, 4.032, 15.312], [7.261, 7.763, 17.479], [7.077, 3.461, 15.758], [3.162, 4.311, 16.635], [3.709, 10.175, 15.525], [0.505, 2.929, 10.727], [9.432, 9.687, 17.385], [2.223, 8.751, 13.472], [8.249, 10.379, 17.56], [3.768, 3.247, 17.386], [2.321, 0.51, 18.169], [6.216, 9.896, 15.861], [3.627, 1.945, 14.218], [0.4, 5.885, 15.128], [5.862, 6.411, 16.941], [1.279, 10.701, 19.04], [2.589, 2.918, 19.721]]}, "run_times": ["melt and quench of 2 cells with the learned potential PET-MAD, 64 runs (165 atoms): 2,003 to 8,393 s each on 4 vCPUs (AMD EPYC, Intel Xeon).", "r²SCAN relaxation, 128 runs (165 atoms): 113 to 844 s each on 16 vCPUs (AMD EPYC, Intel Xeon).", "HSE06 single point, 4 runs (165 atoms): 447 to 680 s each on 16 vCPUs (AMD EPYC, Intel Xeon)."]}